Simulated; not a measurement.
{"formula": "La3ScP5", "space_group": "P6_3/mcm", "property": "electric field gradients and quadrupole couplings", "method": {"name": "r²SCAN", "program": "dft", "known_error": "In our tests on 74 crystals, 83 quadrupole couplings of various elements lay typically 10% from the measured ones, and within 25% four times in five, though small ones can be far off."}, "notes": ["The gradients are for atoms at rest. Vzz is the tensor's principal value of largest size. A coupling is the size of eQVzz/h, for the isotope's tabulated quadrupole moment Q (Stone, IAEA, INDC(NDS)-0833, 2021). A site's number counts its element's sites in the structure's order."], "caution": "Some of these results are doubtful; see the notes after them.", "structure": {"cell": {"a": 8.839, "c": 5.909}, "sites": [["La", "6g", 0.3815, 0, 0.25], ["Sc", "2b", 0, 0, 0], ["P", "4d", "1/3", "2/3", 0], ["P", "6g", 0.7513, 0, 0.25]], "relaxed_in": "r²SCAN", "starting_structure": "a guess, made by putting other elements into another crystal's structure, and relaxing or resizing it with learned potentials"}, "values": {"sites": {"La": {"Vzz_1e21_V_per_m2": 5.94, "asymmetry": 0.78, "isotope": "139La", "quadrupole_coupling_size_MHz": 29.6, "highest_NQR_line_MHz": 5.92}, "Sc": {"Vzz_1e21_V_per_m2": -0.14, "asymmetry": 0.0, "Vzz_axis": "along c (towards a neighbouring Sc)", "isotope": "45Sc", "quadrupole_coupling_size_MHz": 0.771, "highest_NQR_line_MHz": 0.165}, "P1": {"Vzz_1e21_V_per_m2": 12.8, "asymmetry": 0.0}, "P2": {"Vzz_1e21_V_per_m2": 1.37, "asymmetry": 0.1}}}, "ground_state": {"method": "r²SCAN", "program": "dft", "energy_above_hull_meV_per_atom": 167, "magnetic_order": "none"}, "notes_on_the_results": {"notes": ["At Sc, a coarser mesh of k-points changes the gradient by 24%.", "At La, P1 and P2, a coarser mesh of k-points may change the gradient by up to a quarter, or by 0.04 × 10²¹ V/m² where it is small."]}, "run_times": {"this_property": ["r²SCAN single point with electric field gradients, 2 runs (18 atoms): 11 s (324 k-points) and 14 s (704 k-points) on 16 vCPUs (AMD EPYC)."]}}